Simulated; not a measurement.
{"title": "The residual resistivity of Ir (fcc) with Sn on sites of Ir, 5.8 for each 100 of all its sites", "composition, at.%": {"Ir": 94.2, "Sn": 5.8}, "the perfect crystal": "Ir (fcc), Fm-3m (225)", "series": ["The residual resistivity of Ir (fcc) with Sn on sites of Ir", "The residual resistivity of Ir (fcc) with defects, about 6 for each 100 of all the crystal's sites", "The residual resistivity of metals with Sn on sites of the host, about 6 for each 100 of all the crystal's sites"], "method": "The Kubo–Greenwood formula, summed by our own script on the levels and velocities of plane-wave PAW DFT in VASP 6.6.1, in r²SCAN, PBEsol and LDA, all on structures that PBEsol relaxed at 400 eV on 2×2×2 k-points. Each method has one self-consistent run on each cell, on 8 other inequivalent k-points, at 400 eV, with a Gaussian smearing of 0.1 eV and the PBE PAW datasets Sn and Ir. The runs have no spin, and no moments were tried. A periodic cell conducts perfectly by itself, so each one's conductivity, as a mean over directions, was summed with an added scattering rate η of 0.1 to 0.5 eV (a Lorentzian's half width), and fitted to 1/(ρ + aη) + cη. The result is the cells' mean ρ, and the extrapolation is our own. The atoms are at rest, so it leaves out phonons, as well as grain boundaries, surfaces, spin–orbit coupling and localisation beyond the cell.", "structures found by": "Three supercells of different shapes each had 208 Ir sites. In each, 12 random Ir atoms were replaced by Sn. Each cell was shaken and relaxed on the learned potential PET-MAD, and PBEsol then relaxed its atoms and its cell. The disorder is frozen in, and wasn't annealed. We didn't calculate whether the crystal would hold so much, or would hold it in this form, so a real film may instead have other defects, clusters or a second phase.", "our tests": "We compared about 680 of our results with about 3 defects for each 100 sites, in PBEsol, with the dilute limit by another method and program, which they needn't match exactly. In hosts with ample carriers, about 530 defects with no spin gave a median of 0.99 times that limit, with four fifths between 0.78 and 1.22 times, and all between 0.3 and 2.5. Another 70 weak scatterers, whose limit is under 5 µΩ·cm, gave 0.8 to 2.3 times, and 34 that were run with spin 0.2 to 1.9. In semimetals and other hosts with few carriers, 46 gave 0.1 to 3.3 times. That leaves out the cases that we call unresolved and ten whose guests lay in another place, and no larger amount was compared. The functionals share these errors, so their spread is no bound on them.", "lab check": "This method narrowly passed its lab check on crystals. r²SCAN (or PBEsol, for three with moments) was off by a factor of 1.32 on average, where our limit for passing is 1.35, against the measured residual resistivities of 21 crystals with 2 to 26% of vacancies or solutes. It gave 0.6 to 1.3 times the measured value, but 3.5 times for one nitride whose perfect crystal is unstable. It put in the right order all ten pairs that differ only in amount, and whose measured values differ by over 20%. None had interstitials or exchanged atoms, and none was of NiAl, TiN, Ru, Mo, Rh or Ir.", "results": {"r²SCAN": {"the residual resistivity, in µΩ·cm": 26.5, "the same from each cell alone, µΩ·cm": [26.6, 27.0, 25.8], "the same from η of 0.2 to 0.6 eV, µΩ·cm": 27.2, "the same for the perfect crystal, which should give zero, µΩ·cm": 0.1, "states at the Fermi level, per eV and atom": 0.85, "the perfect crystal's states there": 0.81}, "PBEsol": {"the residual resistivity, in µΩ·cm": 26.3, "the same from each cell alone, µΩ·cm": [26.3, 26.6, 26.0], "the same from η of 0.2 to 0.6 eV, µΩ·cm": 27.0, "the same for the perfect crystal, which should give zero, µΩ·cm": 0.1, "states at the Fermi level, per eV and atom": 0.9, "the perfect crystal's states there": 0.84}, "LDA": {"the residual resistivity, in µΩ·cm": 26.0, "the same from each cell alone, µΩ·cm": [25.9, 26.4, 25.8], "the same from η of 0.2 to 0.6 eV, µΩ·cm": 26.7, "the same for the perfect crystal, which should give zero, µΩ·cm": 0.1, "states at the Fermi level, per eV and atom": 0.9, "the perfect crystal's states there": 0.84}}, "the methods' range, as % of their mean": 2, "the resistivity over the number of defects for each 100 of all the sites, µΩ·cm": {"r²SCAN": 4.6, "PBEsol": 4.6, "LDA": 4.5}, "each element's rough share of the states at the Fermi level within the atoms' spheres, in r²SCAN, %": {"Ir": 99, "Sn": 1}, "the relaxed cells, in PBEsol": {"density, g/cm³": 21.7, "the perfect crystal's density, g/cm³": 22.6, "swelling over the perfect crystal with as many sites, % by volume (unsure by 0.5 points or more)": 2.1, "the largest principal strain of any cell against the perfect crystal, at equal volumes, % (unsure by up to 2 points)": 0.1, "rms move of the atoms from their sites, Å": 0.05, "shortest and typical distance from an atom of the first element to the nearest of the second, Å": {"Sn–Sn": [2.92, 3.52], "Sn–Ir": [2.66, 2.71], "Ir–Ir": [2.64, 2.68]}}, "the first cell": {"vectors, Å": [[3.866, -9.645, 9.658], [3.85, -7.715, -11.582], [13.515, 5.791, 0.01]], "atoms, Å": [["Sn", 17.39, -11.57, -1.91], ["Sn", 9.64, -7.71, -5.79], ["Sn", 11.52, -11.51, -0.12], ["Sn", 15.46, -7.69, 0.01], ["Sn", 13.63, -11.51, 2.02], ["Sn", 7.65, -3.97, -7.65], ["Sn", 5.77, -9.65, -3.86], ["Sn", 15.43, 0.01, -3.83], ["Sn", 15.43, 0.0, 0.0], ["Sn", 7.73, -1.92, -1.92], ["Sn", 7.66, -3.86, 3.79], ["Sn", 9.72, -3.86, 5.86], ["Ir", 17.36, -3.86, -9.64], ["Ir", 17.36, -5.8, -7.72], ["Ir", 17.39, -7.69, -5.8], ["Ir", 15.47, -11.58, -3.86], ["Ir", 17.38, -9.6, -3.89], ["Ir", 19.31, -7.71, -3.86], ["Ir", 15.41, -13.54, -1.92], ["Ir", 19.33, -9.61, -1.92], ["Ir", 11.58, -5.78, -9.64], ["Ir", 13.51, -3.9, -9.61], ["Ir", 15.48, -1.93, -9.6], ["Ir", 9.6, -9.64, -7.78], ["Ir", 11.61, -7.74, -7.76], ["Ir", 13.52, -5.81, -7.7], ["Ir", 15.43, -3.88, -7.74], ["Ir", 9.62, -11.58, -5.75], ["Ir", 11.59, -9.65, -5.78], ["Ir", 13.5, -7.72, -5.8], ["Ir", 15.44, -5.78, -5.77], ["Ir", 17.34, -3.87, -5.82], ["Ir", 9.66, -13.53, -3.87], ["Ir", 11.55, -11.57, -3.81], ["Ir", 13.51, -9.59, -3.82], ["Ir", 15.42, -7.72, -3.84], ["Ir", 17.34, -5.82, -3.85], ["Ir", 9.63, -15.44, -1.93], ["Ir", 11.57, -13.56, -1.96], ["Ir", 13.56, -11.57, -1.97], ["Ir", 15.42, -9.63, -1.96], ["Ir", 17.4, -7.72, -1.95], ["Ir", 15.45, -11.55, -0.01], ["Ir", 17.42, -9.64, 0.06], ["Ir", 19.3, -7.72, 0.03], ["Ir", 5.75, -7.73, -9.68], ["Ir", 7.69, -5.82, -9.69], ["Ir", 9.62, -3.82, -9.64], ["Ir", 5.78, -9.64, -7.71], ["Ir", 7.67, -7.69, -7.75], ["Ir", 9.7, -5.79, -7.75], ["Ir", 11.62, -3.9, -7.71], ["Ir", 13.5, -1.92, -7.71], ["Ir", 15.45, 0.01, -7.7], ["Ir", 5.78, -11.63, -5.84], ["Ir", 7.71, -9.68, -5.83], ["Ir", 11.62, -5.76, -5.78], ["Ir", 13.53, -3.86, -5.79], ["Ir", 15.43, -1.97, -5.81], ["Ir", 7.71, -11.6, -3.88], ["Ir", 9.62, -9.67, -3.84], ["Ir", 11.59, -7.68, -3.86], ["Ir", 13.52, -5.79, -3.85], ["Ir", 15.46, -3.86, -3.87], ["Ir", 7.7, -13.51, -1.94], ["Ir", 9.58, -11.59, -1.96], ["Ir", 11.57, -9.59, -1.98], ["Ir", 13.49, -7.66, -1.93], ["Ir", 15.45, -5.74, -1.95], ["Ir", 17.35, -3.86, -1.88], ["Ir", 7.7, -15.45, 0.01], ["Ir", 9.57, -13.53, -0.02], ["Ir", 13.51, -9.6, -0.01], ["Ir", 17.41, -5.75, 0.02], ["Ir", 15.5, -9.61, 1.98], ["Ir", 17.44, -7.68, 2.0], ["Ir", 3.84, -7.74, -7.7], ["Ir", 5.74, -5.83, -7.75], ["Ir", 5.78, -7.71, -5.82], ["Ir", 7.67, -5.83, -5.73], ["Ir", 9.67, -3.89, -5.73], ["Ir", 11.66, -1.94, -5.73], ["Ir", 13.5, 0.01, -5.8], ["Ir", 7.7, -7.7, -3.79], ["Ir", 9.66, -5.75, -3.8], ["Ir", 11.58, -3.87, -3.83], ["Ir", 13.52, -1.96, -3.82], ["Ir", 5.8, -11.61, -1.9], ["Ir", 7.75, -9.64, -1.89], ["Ir", 9.65, -7.7, -1.93], ["Ir", 11.59, -5.81, -1.92], ["Ir", 13.5, -3.86, -1.91], ["Ir", 15.44, -2.01, -1.91], ["Ir", 7.73, -11.57, 0.01], ["Ir", 9.61, -9.59, 0.02], ["Ir", 11.59, -7.72, 0.02], ["Ir", 13.48, -5.76, 0.02], ["Ir", 15.43, -3.87, 0.05], ["Ir", 7.72, -13.51, 1.94], ["Ir", 9.62, -11.57, 1.95], ["Ir", 11.57, -9.62, 1.95], ["Ir", 13.48, -7.71, 1.98], ["Ir", 15.45, -5.75, 1.98], ["Ir", 17.38, -3.85, 1.94], ["Ir", 13.52, -9.57, 3.94], ["Ir", 15.45, -7.7, 3.87], ["Ir", 17.38, -5.78, 3.88], ["Ir", 3.88, -5.79, -5.82], ["Ir", 5.72, -3.84, -5.73], ["Ir", 7.71, -1.91, -5.74], ["Ir", 3.85, -7.71, -3.86], ["Ir", 5.78, -5.79, -3.86], ["Ir", 7.71, -3.88, -3.89], ["Ir", 9.68, -1.93, -3.89], ["Ir", 11.58, 0.01, -3.86], ["Ir", 13.48, 1.97, -3.85], ["Ir", 5.78, -7.68, -1.88], ["Ir", 7.71, -5.77, -1.91], ["Ir", 9.68, -3.87, -1.91], ["Ir", 11.58, -1.92, -1.93], ["Ir", 13.43, 0.0, -1.92], ["Ir", 5.81, -9.66, 0.01], ["Ir", 7.7, -7.71, -0.01], ["Ir", 9.66, -5.78, 0.01], ["Ir", 11.58, -3.86, 0.0], ["Ir", 13.48, -1.96, 0.01], ["Ir", 5.81, -11.55, 1.93], ["Ir", 7.71, -9.63, 1.95], ["Ir", 9.65, -7.71, 1.93], ["Ir", 11.58, -5.79, 1.95], ["Ir", 13.52, -3.86, 1.94], ["Ir", 15.44, -1.96, 1.98], ["Ir", 7.71, -11.56, 3.86], ["Ir", 9.65, -9.64, 3.87], ["Ir", 11.58, -7.7, 3.88], ["Ir", 13.52, -5.78, 3.88], ["Ir", 15.45, -3.85, 3.91], ["Ir", 13.54, -7.72, 5.81], ["Ir", 15.44, -5.75, 5.8], ["Ir", 17.4, -3.85, 5.8], ["Ir", 5.81, -13.47, 3.86], ["Ir", 3.86, -3.83, -3.84], ["Ir", 5.75, -1.9, -3.86], ["Ir", 7.71, 0.04, -3.87], ["Ir", 3.9, -5.79, -1.92], ["Ir", 5.76, -3.88, -1.92], ["Ir", 9.69, 0.04, -1.92], ["Ir", 11.6, 1.96, -1.91], ["Ir", 13.5, 3.87, -1.92], ["Ir", 3.89, -7.76, 0.01], ["Ir", 5.79, -5.78, 0.03], ["Ir", 7.73, -3.88, 0.05], ["Ir", 9.7, -1.93, 0.03], ["Ir", 11.58, 0.0, 0.03], ["Ir", 13.5, 1.94, 0.01], ["Ir", 5.79, -7.73, 1.94], ["Ir", 7.72, -5.85, 1.91], ["Ir", 9.69, -3.86, 1.92], ["Ir", 11.6, -1.93, 1.96], ["Ir", 13.49, 0.0, 1.97], ["Ir", 5.79, -9.64, 3.87], ["Ir", 7.72, -7.71, 3.87], ["Ir", 9.66, -5.82, 3.86], ["Ir", 11.62, -3.85, 3.84], ["Ir", 13.51, -1.93, 3.87], ["Ir", 15.45, -0.02, 3.84], ["Ir", 5.8, -11.56, 5.78], ["Ir", 7.72, -9.63, 5.8], ["Ir", 9.66, -7.7, 5.8], ["Ir", 11.63, -5.83, 5.8], ["Ir", 13.51, -3.85, 5.81], ["Ir", 15.44, -1.93, 5.79], ["Ir", 11.6, -7.73, 7.73], ["Ir", 13.52, -5.82, 7.7], ["Ir", 15.48, -3.84, 7.7], ["Ir", 1.93, -3.76, -1.93], ["Ir", 3.87, -1.91, -1.93], ["Ir", 5.75, 0.05, -1.93], ["Ir", 3.85, -3.83, -0.02], ["Ir", 5.77, -1.92, 0.02], ["Ir", 7.72, 0.05, 0.02], ["Ir", 9.66, 1.94, 0.0], ["Ir", 11.6, 3.85, 0.0], ["Ir", 3.88, -5.8, 1.96], ["Ir", 5.74, -3.88, 1.88], ["Ir", 7.72, -1.88, 1.88], ["Ir", 9.67, 0.02, 1.9], ["Ir", 11.59, 1.94, 1.93], ["Ir", 3.85, -7.73, 3.86], ["Ir", 5.76, -5.83, 3.88], ["Ir", 9.68, -1.88, 3.84], ["Ir", 11.58, 0.02, 3.88], ["Ir", 5.78, -7.73, 5.79], ["Ir", 7.7, -5.83, 5.81], ["Ir", 11.63, -1.88, 5.8], ["Ir", 5.78, -9.66, 7.72], ["Ir", 7.7, -7.73, 7.72], ["Ir", 9.66, -5.84, 7.77], ["Ir", 1.92, -1.92, 0.01], ["Ir", 3.85, -0.01, -0.01], ["Ir", 5.77, 1.91, 0.02], ["Ir", 1.93, -3.83, 1.97], ["Ir", 3.84, -1.92, 1.94], ["Ir", 5.79, 0.01, 1.92], ["Ir", 3.87, -3.87, 3.86], ["Ir", 3.86, -5.8, 5.79], ["Ir", 3.87, -7.72, 7.72], ["Ir", 17.38, -3.85, 9.66]]}, "run_times": ["relaxations with the learned potential PET-MAD, and not DFT, 4 runs (208 atoms): 18 to 32 s each on 4 vCPUs (AMD EPYC, Intel Xeon).", "PBEsol relaxation, in VASP, 4 runs (208 atoms): 1,807 to 3,025 s each on 32 vCPUs (AMD EPYC).", "r²SCAN single point with optical matrix elements, in VASP, 6 runs (208 atoms): 3,081 to 7,706 s each on 32 vCPUs (AMD EPYC, Intel Xeon).", "PBEsol single point with optical matrix elements, in VASP, 6 runs (208 atoms): 2,370 to 7,429 s each on 32 vCPUs (AMD EPYC).", "LDA single point with optical matrix elements, in VASP, 6 runs (208 atoms): 1,721 to 5,619 s each on 32 vCPUs (AMD EPYC, Intel Xeon)."]}